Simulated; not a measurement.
{"formula": "RbZnSbBr6", "space_group": "P312", "property": "effective masses", "method": {"name": "r²SCAN+rVV10 without spin–orbit coupling or phonons, as the bare bands' conductivity masses, averaged over each edge's carriers at 300 K", "program": "The DFT code and BoltzTraP2 26.3.1", "known_error": "We have no test on bands as narrow as its holes', whose masses depend strongly on the functional, and whose real carriers often hop as small polarons, while in our tests the electrons' masses of 12 semiconductors were 8% off HSE06's."}, "notes": ["A carrier's mass is the harmonic mean over directions.", "The distance to the next band is the least at one k-point, among the states within 0.1 eV of the edge.", "Spin–orbit coupling on its heavy atoms can change the masses markedly.", "Coordinates of k are in the reciprocal axes of the conventional cell.", "The remaining notes are on the crystal's structure and ground state.", "The gap of a halide in r²SCAN+rVV10 is typically 25 to 35% too narrow, by our tests.", "With spin–orbit coupling a gap in r²SCAN+rVV10 is usually too narrow, so it needn't be nearer the real one than the gap without."], "values": {"electron_mass_mₑ": 1.3, "electron_masses_by_direction_mₑ": {"in the ab plane": 1.2, "along c": 1.6}, "electron_density_of_states_mass_mₑ": 2.1, "effective_density_of_conduction_states_at_300_K_per_cm3": 7.5e+19, "conduction_bottom_at": "near k = (0.67, −0.33, 0.22)", "distance_to_the_next_conduction_band_eV": 0.23, "hole_mass_mₑ": 13, "hole_masses_by_direction_mₑ": {"in the ab plane": 13, "along c": 14}, "hole_density_of_states_mass_mₑ": 20, "effective_density_of_valence_states_at_300_K_per_cm3": 2.2e+21, "valence_top_at": "near k = (0.39, −0.19, 0.38)", "distance_to_the_next_valence_band_eV": 0.75}, "structure": {"cell": {"a": 7.013, "c": 7.409}, "sites": [["Rb", "1a", 0, 0, 0], ["Zn", "1d", "1/3", "2/3", 0.5], ["Sb", "1f", "2/3", "1/3", 0.5], ["Br", "6l", 0.0209, 0.3794, 0.2898]], "relaxed_in": "r²SCAN+rVV10", "starting_structure": "a calculated one from the Alexandria database"}, "ground_state": {"method": "r²SCAN+rVV10", "program": "dft", "energy_above_hull_meV_per_atom": 65, "magnetic_order": "none"}, "notes_on_the_results": {"notes": ["The valence band comes within 0.02 eV of its top at a point near k = (0.67, −0.33, 0.22) too."]}, "run_times": {"this_property": ["r²SCAN+rVV10 single point with band energies, 2 runs (9 atoms, 48 k-points): 16 s (bands at 1 k-point) and 19 s (bands at 33 k-points) on 4 vCPUs (Intel Xeon).", "r²SCAN+rVV10 single point with band energies, 4 runs (9 atoms, 48 k-points): from 6 s (bands at 183 k-points) to 30 s (bands at 320 k-points) on 16 vCPUs, summing to 58 s.", "BoltzTraP2, band interpolation and Boltzmann transport (9 atoms, 4 bands, 374 irreducible k-points): 3 s on 4 vCPUs (Intel Xeon).", "Together these used 18 vCPU-minutes."]}}